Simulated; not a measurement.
{"material": "amorphous SiO₂/largely crystalline HfO₂ with an oxide layer of 50% W and 50% Yb, at 10.9×10¹⁴ cations/cm²", "family": "thinner and thicker dipole layers between amorphous silica and largely crystalline hafnia", "design": {"dopant": "Yb", "codopant": "W", "share": 50, "cations": 12}, "added_cations_1e14_per_cm2": {"W": 5.44, "Yb": 5.44}, "method": "Learned potentials made this structure. NEP89 quenched the two films, and PET-MAD relaxed them, and then, with every mass set to 25 u, melted the middle of the stack at 5000 K, held it at 3200 K for 4.5 ps, cooled it to 1400 K in 9 ps and then to 100 K, and relaxed it. r²SCAN in VASP at 420 eV (PAW, Γ point, dipole correction) then relaxed it for up to 12 steps, towards 0.12 eV/Å. Atoms tagged 0 stayed where the potentials put them, and those tagged 2 moved as one body. A threshold shift is the vacuum step of a blank, which is the same stack with a layer of HfO₂, less this stack's. The learned potential is poor for open 4f shells, so it melted Lu in place of Yb, and only the DFT relaxation tells the two apart. There Yb is trivalent, with its 4f electrons held in the core, so their levels are left out of the gap. Our DFT code has no PAW file of Eu, Gd or Yb with 4f in the core, so VASP calculated these cells. The undoped ones are our DFT code's. The blank's layer has as many cations as this one. What HSE06 adds to the blank is taken from a blank with eight. No cell was tested for whether bonds still join the silica to the hafnia.", "check_against_measurements": "At this dose the method failed its check. With La, Al and Y, mean shifts from the blank were 0.37 V off, where predicting no shift gives 0.29, though the three came out in the measured order. From the stack with no layer, which wasn't the check's zero, they were 0.20 V off. The measured values were interpolated or scaled from other doses, and the other elements and quantities are unchecked at this one. No measured shift was compared for W. No measured shift was compared for Yb.", "limits": "There is no silicon channel, gate metal or fixed charge, and the layer was put at the interface by hand. The potentials have no explicit long-range electrostatics. PET-MAD's energies favour large dipoles more than r²SCAN's do, so it probably exaggerates differences between layers. The slab's free faces can set its gap. The melt's height is fixed by an assumed volume for each oxide, which the added thickness mostly repeats.", "note": "This is one small glass. Its step scatters from glass to glass by 0.6 to 1.2 V, depending on the layer, so only the mean of many is a prediction. A state's shares are of its weight inside VASP's PAW spheres, and another division would give other shares.", "zero_of_the_shifts": "The blank only adds HfO₂ to HfO₂, which should shift nothing, yet its vacuum step lies 0.41 ± 0.05 V from that of the stack with no layer, for an unknown cause. So the zero of these shifts is unsure by about that much, and those from the blank were mostly more negative than the measured ones. This layer's mean shift is negative from the blank and positive from the stack with no layer, so the calculation doesn't show which way it moves a threshold.", "threshold_shift_of_all_cells_V": {"mean": -0.281, "standard_error": 0.092, "cells": 128, "mean_from_the_stack_with_no_layer": 0.129}, "r2SCAN": {"vacuum_step_hafnia_less_silica_eV": -0.995, "slab_gap_eV": 2.952, "highest_filled_state_shares": {"O": 0.95, "Si": 0.0, "Hf": 0.05, "Yb": 0.0, "W": 0.0}, "lowest_empty_state_shares": {"O": 0.23, "Si": 0.0, "Hf": 0.04, "Yb": 0.0, "W": 0.72}, "threshold_shift_V": -0.151, "largest_force_left_eV_per_angstrom": 0.339, "dopants": {"W": {"effective_coordination_number": 4.38, "oxygen_bond_angstrom": 1.832, "share_of_its_oxygens_on_Si": 0.08, "share_of_its_oxygens_on_Hf": 0.44}, "Yb": {"effective_coordination_number": 5.56, "oxygen_bond_angstrom": 2.198, "share_of_its_oxygens_on_Si": 0.21, "share_of_its_oxygens_on_Hf": 0.48}}, "Si_O_Si_bridges": 45, "oxygens_on_one_Si": 6, "O_O_bonds": 0}, "structure_from_the_learned_potentials": {"cell_angstrom": [10.5, 10.5, 31.0], "elements": "O Si Si O O Si Si O O Si O O Si O O O O O Si O O O O O O O O O Si O O Si O O O Si Si O O O Si O O O Si O O Si O O Si Si Si O Si O O O O Si O O Si Si Si O Si Si O O O O O O Hf O Hf Hf O O O O Hf Hf O Hf O O O O O O Hf Hf O O Hf Hf O O Hf O O Hf Hf O O O O Hf Hf O O Hf O O Hf O O O O O Hf O O Hf O Hf O Hf O O O O Hf O O O Hf O O O O Hf O Yb O O O Yb O O O W O W O O W O O O W O O O O O O O W O Yb Yb O W O O Yb Yb O O O", "tags": "011101000001011010001111010101010000000011110111101000111001010111011001112211222121221112221211221122122221111211211122121212111222221211221121111111111111111111111111111111111111111", "positions_angstrom": [[0.079, 10.281, 7.396], [6.986, 1.077, 13.071], [6.916, 6.286, 12.284], [0.82, 3.63, 9.548], [1.404, 2.57, 7.192], [7.179, 3.349, 8.85], [5.028, 10.358, 6.761], [2.867, 2.865, 5.082], [10.083, 4.404, 7.416], [9.795, 4.608, 5.805], [2.537, 8.238, 8.165], [8.655, 3.623, 9.522], [1.362, 2.436, 5.571], [9.029, 8.802, 11.467], [4.573, 0.628, 10.659], [9.0, 10.304, 5.237], [7.471, 6.956, 10.842], [5.268, 10.115, 8.34], [1.043, 3.939, 7.992], [8.203, 4.44, 5.453], [8.549, 9.11, 8.957], [6.351, 4.657, 9.365], [10.015, 2.628, 11.607], [0.627, 8.978, 9.814], [4.459, 1.349, 6.457], [2.242, 5.521, 12.25], [0.972, 0.906, 5.181], [4.108, 8.68, 10.561], [0.024, 10.211, 5.759], [7.567, 5.033, 13.17], [4.045, 9.175, 6.228], [5.378, 2.031, 10.772], [6.815, 3.069, 7.236], [0.403, 8.743, 5.238], [2.076, 5.134, 7.598], [9.358, 0.05, 8.449], [3.682, 5.298, 7.819], [0.218, 3.483, 5.044], [10.279, 6.094, 5.355], [7.656, 1.917, 5.118], [5.056, 4.834, 10.324], [5.454, 4.248, 14.494], [5.993, 2.055, 12.246], [10.207, 5.215, 11.286], [0.621, 7.326, 5.978], [3.946, 5.525, 9.4], [4.462, 3.357, 10.687], [5.079, 9.743, 9.882], [6.545, 9.421, 10.553], [2.228, 7.192, 5.767], [0.128, 8.972, 11.373], [4.264, 2.882, 5.928], [7.805, 0.562, 5.982], [8.265, 0.832, 7.528], [9.679, 1.06, 11.411], [9.618, 0.891, 9.784], [6.516, 2.069, 9.618], [6.435, 10.212, 5.978], [4.238, 3.925, 7.186], [1.053, 6.183, 11.417], [4.31, 6.599, 7.066], [1.343, 6.527, 9.845], [3.308, 7.849, 6.776], [9.987, 3.812, 10.482], [1.154, 7.778, 8.846], [0.323, 0.003, 11.927], [7.058, 3.302, 5.666], [7.889, 8.518, 10.372], [5.409, 5.607, 11.747], [5.545, 3.432, 5.049], [0.199, 7.421, 7.562], [6.124, 10.311, 13.601], [1.758, 7.448, 22.114], [6.061, 7.469, 18.729], [4.229, 3.883, 24.43], [0.347, 3.886, 25.905], [5.905, 9.224, 21.86], [0.441, 2.077, 18.589], [5.644, 5.638, 23.947], [3.115, 5.632, 24.142], [2.789, 0.381, 25.953], [1.818, 3.863, 22.146], [6.892, 2.132, 25.531], [0.71, 5.669, 21.884], [8.366, 5.633, 24.142], [6.893, 9.131, 25.531], [4.346, 2.471, 16.883], [9.722, 7.428, 22.272], [9.808, 5.637, 20.447], [8.038, 7.381, 25.954], [5.598, 3.886, 25.902], [5.642, 2.136, 23.945], [3.165, 4.005, 20.546], [1.644, 9.13, 25.532], [4.485, 3.885, 22.214], [8.288, 5.134, 15.83], [1.643, 5.632, 25.533], [4.23, 7.383, 24.432], [4.062, 7.648, 13.851], [9.785, 0.455, 18.48], [1.643, 2.132, 25.53], [0.348, 0.385, 25.904], [9.863, 9.022, 20.2], [9.48, 3.883, 24.43], [9.48, 7.384, 24.431], [0.347, 7.387, 25.907], [0.393, 2.136, 23.947], [9.719, 2.178, 20.372], [9.725, 0.314, 22.187], [8.537, 7.284, 20.58], [5.909, 5.686, 21.838], [3.116, 9.132, 24.142], [6.906, 3.053, 16.436], [5.868, 2.377, 18.283], [8.039, 0.381, 25.953], [1.781, 2.453, 20.106], [8.67, 0.29, 20.332], [9.763, 3.855, 22.318], [2.788, 7.379, 25.955], [3.115, 2.134, 24.141], [1.965, 9.046, 19.997], [8.365, 9.133, 24.142], [8.485, 3.981, 20.698], [2.789, 3.882, 25.956], [4.78, 9.195, 20.134], [9.479, 0.383, 24.429], [4.574, 0.428, 22.219], [5.845, 2.22, 21.752], [7.061, 0.509, 21.655], [4.228, 0.383, 24.43], [5.597, 0.387, 25.903], [0.394, 5.637, 23.948], [8.365, 2.134, 24.141], [5.597, 7.386, 25.906], [0.707, 9.141, 21.814], [0.394, 9.136, 23.946], [4.8, 0.329, 18.29], [3.421, 6.882, 18.253], [6.894, 5.632, 25.532], [5.644, 9.136, 23.948], [4.571, 7.435, 22.272], [2.016, 5.617, 20.339], [8.039, 3.882, 25.955], [0.667, 2.158, 21.9], [2.6, 10.099, 13.474], [3.243, 7.372, 20.521], [9.33, 3.922, 18.414], [6.559, 9.142, 16.93], [2.917, 4.094, 18.252], [3.765, 5.617, 13.624], [7.061, 7.479, 21.994], [8.293, 0.741, 12.183], [4.612, 5.599, 20.253], [7.121, 3.882, 14.832], [7.583, 2.245, 14.114], [2.576, 10.363, 15.235], [7.047, 3.885, 22.181], [6.627, 7.467, 13.32], [2.764, 3.332, 16.64], [8.797, 6.88, 18.272], [0.768, 7.676, 12.106], [7.056, 2.687, 19.973], [5.037, 6.174, 18.056], [1.875, 0.66, 18.343], [7.363, 9.091, 20.044], [7.187, 0.61, 18.673], [5.353, 6.508, 16.311], [4.136, 9.732, 15.742], [2.931, 4.604, 15.421], [7.33, 5.622, 20.342], [9.299, 5.422, 17.372], [2.512, 1.639, 15.4], [0.732, 9.416, 18.28], [3.204, 0.442, 20.125], [4.544, 2.323, 20.042], [6.1, 9.59, 18.58], [1.27, 9.502, 16.124], [1.766, 0.426, 21.824], [4.353, 9.273, 12.555], [5.763, 8.268, 15.08], [0.955, 2.934, 16.869], [0.382, 5.789, 16.855], [5.668, 4.455, 18.2]]}, "structure_after_r2SCAN": {"cell_angstrom": [10.5, 10.5, 31.0], "elements": "O Si Si O O Si Si O O Si O O Si O O O O O Si O O O O O O O O O Si O O Si O O O Si Si O O O Si O O O Si O O Si O O Si Si Si O Si O O O O Si O O Si Si Si O Si Si O O O O O O Hf O Hf Hf O O O O Hf Hf O Hf O O O O O O Hf Hf O O Hf Hf O O Hf O O Hf Hf O O O O Hf Hf O O Hf O O Hf O O O O O Hf O O Hf O Hf O Hf O O O O Hf O O O Hf O O O O Hf O Yb O O O Yb O O O W O W O O W O O O W O O O O O O O W O Yb Yb O W O O Yb Yb O O O", "tags": "011101000001011010001111010101010000000011110111101000111001010111011001112211222121221112221211221122122221111211211122121212111222221211221121111111111111111111111111111111111111111", "positions_angstrom": [[0.079, 10.281, 7.396], [7.02, 1.264, 13.026], [7.008, 6.304, 12.15], [0.855, 3.654, 9.551], [1.404, 2.57, 7.192], [7.249, 3.406, 8.828], [5.028, 10.358, 6.761], [2.867, 2.865, 5.082], [10.083, 4.404, 7.416], [9.795, 4.608, 5.805], [2.537, 8.238, 8.165], [8.699, 3.71, 9.553], [1.362, 2.436, 5.571], [9.001, 8.842, 11.454], [4.674, 0.716, 10.637], [9.0, 10.304, 5.237], [7.559, 6.958, 10.722], [5.268, 10.115, 8.34], [1.043, 3.939, 7.992], [8.203, 4.44, 5.453], [8.57, 9.121, 8.922], [6.378, 4.705, 9.289], [10.073, 2.658, 11.598], [0.596, 9.0, 9.793], [4.459, 1.349, 6.457], [2.442, 5.707, 12.16], [0.972, 0.906, 5.181], [3.991, 8.858, 10.586], [0.024, 10.211, 5.759], [7.724, 5.015, 12.893], [4.045, 9.175, 6.228], [5.453, 2.13, 10.717], [6.815, 3.069, 7.236], [0.403, 8.743, 5.238], [2.076, 5.134, 7.598], [9.358, 0.05, 8.449], [3.682, 5.298, 7.819], [0.218, 3.483, 5.044], [10.279, 6.094, 5.355], [7.656, 1.917, 5.118], [5.086, 4.883, 10.25], [5.574, 4.552, 14.358], [6.034, 2.248, 12.198], [10.329, 5.235, 11.351], [0.621, 7.326, 5.978], [3.954, 5.588, 9.38], [4.484, 3.406, 10.575], [5.086, 9.767, 9.878], [6.537, 9.377, 10.496], [2.228, 7.192, 5.767], [0.101, 8.997, 11.355], [4.264, 2.882, 5.928], [7.805, 0.562, 5.982], [8.265, 0.832, 7.528], [9.692, 1.11, 11.378], [9.621, 0.928, 9.756], [6.617, 2.12, 9.604], [6.435, 10.212, 5.978], [4.238, 3.925, 7.186], [1.143, 6.248, 11.417], [4.31, 6.599, 7.066], [1.338, 6.553, 9.825], [3.308, 7.849, 6.776], [10.045, 3.868, 10.51], [1.147, 7.8, 8.838], [0.297, 0.024, 11.896], [7.058, 3.302, 5.666], [7.905, 8.534, 10.319], [5.482, 5.672, 11.635], [5.545, 3.432, 5.049], [0.199, 7.421, 7.562], [6.11, 10.489, 13.458], [1.683, 8.166, 21.741], [5.998, 8.11, 18.386], [4.191, 4.617, 24.054], [0.309, 4.62, 25.529], [5.847, 9.915, 21.507], [0.36, 2.77, 18.274], [5.606, 6.372, 23.571], [3.077, 6.367, 23.766], [2.751, 1.116, 25.577], [1.771, 4.574, 21.792], [6.855, 2.866, 25.155], [0.662, 6.383, 21.517], [8.328, 6.367, 23.766], [6.856, 9.866, 25.155], [4.382, 3.115, 16.599], [9.66, 8.157, 21.911], [9.761, 6.371, 20.092], [8.0, 8.115, 25.578], [5.56, 4.62, 25.526], [5.604, 2.87, 23.569], [3.118, 4.701, 20.205], [1.606, 9.864, 25.156], [4.44, 4.604, 21.858], [8.293, 5.577, 15.506], [1.606, 6.366, 25.157], [4.192, 8.117, 24.056], [4.12, 8.144, 13.629], [9.673, 1.184, 18.155], [1.605, 2.866, 25.154], [0.31, 1.12, 25.528], [9.768, 9.748, 19.863], [9.443, 4.617, 24.054], [9.442, 8.118, 24.055], [0.309, 8.121, 25.531], [0.355, 2.871, 23.571], [9.688, 2.881, 20.055], [9.656, 1.038, 21.839], [8.469, 7.994, 20.233], [5.867, 6.387, 21.485], [3.078, 9.866, 23.766], [7.064, 3.476, 16.343], [5.854, 3.006, 18.01], [8.001, 1.116, 25.577], [1.748, 3.17, 19.743], [8.57, 1.036, 19.998], [9.722, 4.594, 21.955], [2.75, 8.114, 25.579], [3.077, 2.869, 23.765], [1.884, 9.753, 19.67], [8.327, 9.868, 23.766], [8.444, 4.69, 20.359], [2.752, 4.616, 25.58], [4.705, 9.863, 19.809], [9.441, 1.118, 24.053], [4.511, 1.14, 21.864], [5.802, 2.911, 21.417], [6.986, 1.192, 21.328], [4.191, 1.118, 24.054], [5.559, 1.121, 25.527], [0.357, 6.371, 23.572], [8.328, 2.868, 23.765], [5.559, 8.12, 25.53], [0.628, 9.855, 21.46], [0.356, 9.87, 23.57], [4.695, 0.92, 17.904], [3.392, 7.584, 17.933], [6.856, 6.366, 25.156], [5.606, 9.87, 23.572], [4.516, 8.145, 21.915], [1.98, 6.311, 20.0], [8.002, 4.616, 25.579], [0.631, 2.881, 21.543], [2.386, 10.701, 13.327], [3.179, 8.086, 20.166], [9.345, 4.608, 18.139], [6.544, 9.752, 16.575], [2.99, 4.836, 17.941], [4.009, 6.068, 13.458], [7.001, 8.18, 21.634], [8.289, 0.84, 12.13], [4.573, 6.289, 19.903], [7.238, 4.145, 14.653], [7.602, 2.369, 14.107], [2.486, 10.925, 15.096], [6.991, 4.601, 21.816], [6.661, 7.368, 13.285], [2.776, 3.953, 16.373], [8.743, 7.556, 17.887], [0.774, 7.73, 12.094], [7.092, 3.283, 19.692], [4.972, 6.756, 17.782], [1.77, 1.334, 18.009], [7.291, 9.775, 19.706], [7.08, 1.247, 18.35], [5.282, 6.982, 16.007], [4.048, 10.177, 15.439], [2.954, 5.173, 15.105], [7.292, 6.323, 20.008], [9.284, 6.069, 17.034], [2.487, 2.217, 15.255], [0.587, 10.093, 18.007], [3.136, 1.131, 19.779], [4.517, 2.989, 19.726], [6.014, 10.204, 18.222], [1.148, 10.031, 15.91], [1.683, 1.143, 21.445], [4.083, 9.799, 12.461], [5.863, 8.682, 14.782], [0.936, 3.662, 16.608], [0.36, 6.457, 16.486], [5.73, 5.059, 17.95]]}, "run_times": ["melt and quench of 2 cells with the learned potential PET-MAD, 64 runs (183 atoms): 2,363 to 5,221 s each on 4 vCPUs (AMD EPYC, Intel Xeon).", "r²SCAN relaxation in VASP, 128 runs (183 atoms): 1,918 to 6,652 s each on 16 vCPUs (AMD EPYC, Intel Xeon).", "HSE06 single point in VASP, 4 runs (183 atoms): 1,917 to 3,871 s each on 16 vCPUs (AMD EPYC)."]}